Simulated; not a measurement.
{"formula": "La3Zn4Si4", "space_group": "Immm", "property": "Bader charges", "method": {"name": "r²SCAN, with Bader's analysis of the density", "program": "our DFT code", "known_error": "In our tests on over 100 crystals, our DFT code's and VASP's mean charges of an element differed by 0.01 e in the median, and by about 0.3 e at most, in perchlorates, where our DFT code's match a calculation with all the electrons."}, "notes": ["Sites are numbered by element in the order of the structure's list, and are given only where an element's atoms differ by 0.05 e or more.", "A Bader charge is not an oxidation state: in a salt it's usually smaller, and in an alloy it also counts how the atoms share the space.", "Our own script averages the atoms' charges, and gives any maximum of the density on a bond between two like atoms of a non-metal or metalloid to those atoms.", "Electrons between the atoms, as in an electride, count as an atom's unless the density has a maximum there."], "structure": {"cell": {"a": 4.226, "b": 4.336, "c": 24.64}, "sites": [["La", "2a", 0, 0, 0], ["La", "4j", 0.5, 0, 0.1469], ["Zn", "4i", 0, 0, 0.2495], ["Zn", "4j", 0.5, 0, 0.4047], ["Si", "4i", 0, 0, 0.4517], ["Si", "4j", 0.5, 0, 0.3067]], "relaxed_in": "r²SCAN", "starting_structure": "a calculated one from the Open Quantum Materials Database"}, "values": {"mean_charges_e": {"La": 1.44, "Zn": -0.21, "Si": -0.87}, "charges_of_unlike_sites_e": {"Zn1": 0.03, "Zn2": -0.46}, "mean_basin_volumes_Å3": {"La": 22.7, "Zn": 17.1, "Si": 22.3}}, "ground_state": {"method": "r²SCAN", "program": "our DFT code", "energy_above_hull_meV_per_atom": 5, "magnetic_order": "none"}, "run_times": {"this_property": ["Our DFT code, r²SCAN single point with Bader charges (11 atoms, 400 k-points): 32 s on 4 vCPUs (AMD EPYC)."]}}